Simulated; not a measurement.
{"property": "energy of a planar fault in a random alloy", "host": "Cu", "host_structure": "fcc", "alloy": "Cu(1−x)Zn(x) at x = 0.333", "fault": "intrinsic stacking fault on (1 1 1)", "series": ["The intrinsic stacking fault on (1 1 1) in fcc Cu(1−x)Zn(x)"], "definition": "The energy is the excess over the same cell before it slips, for each unit of area. It's the mean over six planes, each slipped in turn, with no atoms changing places, and so with no segregation. The alloy is taken as random, in the host's structure, and needn't be stable so. A negative energy means that the faulted alloy lies below the perfect one.", "method": "r²SCAN, with plane waves and PAW, in a leaning periodic cell of 72 atoms with no vacuum, and one fault in its 13 Å. The cell is a special quasirandom one of our own making, with as many guests in each plane, annealed so that their pairs, and the changes in those on slipping, are near a random alloy's. Its volume and atoms were relaxed. After each slip the atoms and the cell's height relaxed again. The plane waves faded out smoothly about a cutoff of 450 eV, with Gaussian smearing of 0.2 eV, and energies are taken to zero width. It was relaxed on 3×3×2 k-points, and its energy is on 6×6×4. The DFT code's search for lower electronic states ran on each final structure, on the coarser mesh, and included magnetic ones. PBEsol and RPBE repeated every slip as single points on r²SCAN's structures, at 360 and 360 eV. The structures were scaled by 0.997 for PBEsol and 1.027 for RPBE, which brings the pure host to that functional's own volume. There is no spin–orbit coupling, and no vibration or temperature. r²SCAN took 3 such cells, from different seeds, and the energy is their mean. The other methods took the first alone, and add r²SCAN's change from that to the mean. The details below are the first's.", "known_errors": "The changes from the pure host missed their check against six measured alloys, of Cu, Ag, Ni and Ge. All fell, as measured, but five fell too far, and the median error was 91% (19 mJ/m²). In Cu that can take the energy below zero, where the measured ones stay positive. The one semiconductor was GeSi, whose measured change is within its own error. Real alloys needn't be random. Denser k-meshes moved three metallic alloys' energies by about 2 mJ/m² or less, which is up to a third of a small one. Six pure metals in this short cell were within 3 mJ/m² of their own records, which is 16% for Ag. Dilute cells from different seeds can be alike, and then understate the error. ", "fault_energy_mJ_per_m2": {"r2SCAN": -9.8, "PBEsol": -14.0, "RPBE": 1.7}, "agreement": "A method is within 3 of zero, so the sign is unsure. They span 15.7, or 185% of their mean size.", "by_cell_r2SCAN_mJ_per_m2": [-9.9, -10.6, -9.0], "by_slip_mJ_per_m2": {"r2SCAN": [-8.8, -24.1, -24.2, 17.9, -12.7, -7.5], "PBEsol": [-13.1, -27.7, -28.6, 13.7, -16.9, -11.6], "RPBE": [2.3, -9.8, -10.7, 24.8, -0.8, 3.9]}, "standard_deviation_of_single_slips_r2SCAN_mJ_per_m2": 15.4, "at_the_fault_r2SCAN": {"on_the_coarser_mesh_mJ_per_m2": 6.8, "expansion_along_the_normal_ang": -0.02, "bonds_across_a_plane": {"Cu–Cu": {"count": 16.0, "mean_ang": 2.576}, "Cu–Zn": {"count": 16.0, "mean_ang": 2.574}, "Zn–Zn": {"count": 4.0, "mean_ang": 2.617}}}, "before_the_slip_r2SCAN": {"a_ang": 3.647, "a_over_the_host's": 1.02, "bonds_in_the_cell": {"Cu–Cu": {"count": 191.0, "mean_ang": 2.571}, "Cu–Zn": {"count": 194.0, "mean_ang": 2.574}, "Zn–Zn": {"count": 47.0, "mean_ang": 2.638}}, "mean_bader_charges_e": {"Cu": -0.08, "Zn": 0.15}, "cell_ang": [[7.737, -4.467, 0.0], [0.0, 8.934, 0.0], [0.0, 0.0, 12.634]], "atoms_ang": ["Cu 1.270 0.769 1.044", "Zn 2.514 2.962 1.047", "Cu 3.869 0.752 1.065", "Zn 5.199 2.955 0.986", "Cu 6.475 0.728 1.072", "Cu -0.008 7.451 1.061", "Cu 1.257 5.207 1.063", "Zn 2.585 -1.447 1.062", "Zn 3.913 5.209 1.046", "Cu 5.188 -1.488 1.074", "Cu 6.475 -3.702 1.047", "Cu -0.022 2.979 1.048", "Cu 2.558 1.510 3.168", "Cu 3.854 3.698 3.163", "Zn 5.151 1.466 3.153", "Zn 6.428 3.773 3.188", "Cu -0.001 5.951 3.171", "Zn 1.273 -0.685 3.140", "Zn 2.565 5.895 3.161", "Cu 3.876 -0.736 3.149", "Cu 5.164 -2.959 3.160", "Cu 6.461 -0.747 3.142", "Cu -0.019 1.526 3.144", "Cu 1.258 3.705 3.161", "Cu -0.002 0.009 5.270", "Cu 1.263 2.246 5.240", "Zn 2.561 0.068 5.301", "Cu 3.872 2.251 5.258", "Zn 5.203 -0.006 5.272", "Cu 6.426 2.248 5.283", "Cu 0.010 4.438 5.253", "Zn 1.222 6.662 5.326", "Cu 2.570 4.436 5.251", "Zn 3.911 -2.250 5.247", "Cu 5.159 4.454 5.262", "Cu 6.479 -2.235 5.236", "Cu 1.297 0.731 7.389", "Zn 2.544 2.931 7.329", "Cu 3.884 0.734 7.379", "Cu 5.159 2.985 7.372", "Zn 6.490 0.736 7.377", "Cu 0.005 7.449 7.392", "Cu 1.280 5.186 7.378", "Cu 2.579 -1.474 7.370", "Zn 3.865 5.216 7.345", "Cu 5.174 -1.492 7.389", "Zn 6.497 -3.705 7.330", "Cu 0.005 2.968 7.373", "Cu 2.553 1.488 9.450", "Zn 3.840 3.707 9.543", "Zn 5.146 1.452 9.482", "Zn 6.506 3.730 9.514", "Cu 0.002 5.930 9.476", "Cu 1.300 -0.726 9.463", "Zn 2.536 5.985 9.443", "Cu 3.873 -0.744 9.457", "Cu 5.181 -2.981 9.452", "Cu 6.462 -0.772 9.484", "Cu 0.005 1.500 9.484", "Cu 1.263 3.704 9.484", "Cu -0.007 0.021 11.600", "Cu 1.268 2.260 11.562", "Zn 2.541 0.077 11.546", "Cu 3.847 2.237 11.590", "Zn 5.217 0.003 11.627", "Cu 6.445 2.223 11.581", "Cu 0.010 4.443 11.589", "Zn 1.208 6.679 11.596", "Cu 2.561 4.470 11.583", "Zn 3.941 -2.261 11.539", "Cu 5.192 4.470 11.577", "Cu 6.484 -2.244 11.578"]}, "run_times": ["r²SCAN relaxation of the perfect crystal, in the DFT code (1 atoms): 12 s on 8 vCPUs (AMD EPYC).", "r²SCAN relaxation and single point of the perfect alloy, in the DFT code, 3 runs (72 atoms): 562 to 705 s each on 16 vCPUs (AMD EPYC).", "r²SCAN relaxation and single point of the alloy, slipped on one plane, in the DFT code, 18 runs (72 atoms): 431 to 643 s each on 16 vCPUs (AMD EPYC).", "PBEsol search for the perfect crystal's volume, in the DFT code (1 atoms): 4 s on 8 vCPUs (AMD EPYC).", "PBEsol single points on r²SCAN's structures, in the DFT code, 7 runs (72 atoms): 154 to 165 s each on 16 vCPUs (AMD EPYC).", "RPBE search for the perfect crystal's volume, in the DFT code (1 atoms): 6 s on 8 vCPUs (AMD EPYC).", "RPBE single points on r²SCAN's structures, in the DFT code, 7 runs (72 atoms): 176 to 256 s each on 16 vCPUs (AMD EPYC)."]}